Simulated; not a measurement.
{"formula": "SnGeF6", "space_group": "Fm-3m", "property": "dielectric response", "method": {"name": "r²SCAN perturbation theory, at 0 K", "program": "dft", "known_error": "In our tests against measurements, in r²SCAN, electronic permittivities of main-group and closed-shell compounds were typically 4% too high (65 crystals)."}, "notes": ["The indices and the reflectance, at normal incidence, hold well below the gap and above the vibrations, and the polarisability is by Clausius and Mossotti's relation.", "Tensors have x along a and y in the plane of a and b, and a Born tensor is that of the atom at its site's listed position, with a row for each direction of the field.", "The listed frequencies are harmonic, at Γ and transverse, with each degenerate set given once, and a negative one is imaginary. Stability away from Γ wasn't calculated.", "The values leave out spin–orbit coupling.", "The remaining notes are on the crystal's structure and ground state.", "The gap of a halide in r²SCAN is typically 25 to 35% too narrow, by our tests."], "caution": "Some of these results are doubtful; see the notes after them.", "values": {"static_permittivity": null, "electronic_permittivity": 2.33, "ionic_permittivity": null, "refractive_index": 1.53, "principal_refractive_indices": [1.526, 1.526, 1.526], "birefringence": 0.0, "reflectance_below_the_gap": 0.043, "electronic_polarisability_Å3_per_formula_unit": 10.8, "static_permittivity_tensor": null, "electronic_permittivity_tensor": [[2.33, 0, 0], [0, 2.33, 0], [0, 0, 2.33]], "born_charges_e": [{"site": "Sn", "mean": 3.22}, {"site": "Ge", "mean": 4.36}, {"site": "F", "mean": -1.26, "tensor": [[-2.54, 0, 0], [0, -0.63, 0], [0, 0, -0.63]]}], "infrared_active_frequencies_cm-1": [100, 319, 527], "permittivity_that_each_adds": null, "other_optical_frequencies_cm-1": [-42, 180, 289, 450, 622], "highest_polar_longitudinal_frequency_cm-1": 640}, "structure": {"cell": {"a": 8.378}, "sites": [["Sn", "4a", 0, 0, 0], ["Ge", "4b", 0.5, 0.5, 0.5], ["F", "24e", 0.2845, 0, 0]], "relaxed_in": "r²SCAN", "starting_structure": "a calculated one, made by putting other elements into a structure from the Materials Project or the Crystallography Open Database and relaxing it with the learned potential PET-OMat"}, "ground_state": {"method": "r²SCAN", "program": "dft", "energy_above_hull_meV_per_atom": 51, "magnetic_order": "none"}, "notes_on_the_results": {"notes": ["The static permittivity is too unsure to count as a result. A vibration at Γ is imaginary, at 42i cm⁻¹, so in r²SCAN the crystal would distort, unless zero-point motion or heat holds it. The ions' response holds only at a minimum. Moving the atoms along the vibration at 42i cm⁻¹ would lower the space group to I4/m, R-3 or C2/m, or further, depending on how its components are combined. As calculated, the static permittivity would be 11.7.", "The lowest optical vibration's kinetic energy is 100% F, and the highest one's 100% F.", "The structure's symmetry forbids piezoelectricity.", "The remaining notes are on the crystal's structure and ground state.", "The crystal lies 51 meV per atom above another structure of this formula, one from Alexandria in space group C2/c."]}, "run_times": {"this_property": ["r²SCAN DFPT Γ-point phonons, permittivity and Born charges with their ground state (8 atoms, 4×4×4 k-mesh, further k-points of its own for the field's response): 43 s on 4 vCPUs (Intel Xeon)."]}}